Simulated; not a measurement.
{"formula": "Cs2Li2PaTe4", "space_group": "C2/m", "property": "refractive index and optical absorption", "method": {"name": "r²SCAN+rVV10 by independent particles, moved to HSE06's gap, without excitons, local fields, phonons or spin–orbit coupling", "program": "dft", "known_error": "We have no test on magnets, and in our tests on 54 other crystals with direct gaps over 1.2 eV, it missed the refractive index measured below the gap by 3% on average."}, "notes": ["Spin–orbit coupling, which is left out, splits a partly filled f shell, and may change the gap and this spectrum markedly.", "The onsets share the error of HSE06's gap. We have no test on such magnets, and in our tests on four magnetic dioxides of actinides HSE06 missed the measured gap by 0.3 eV on average.", "The remaining notes are on the crystal's structure and ground state.", "Few compounds of Pa have been made, so a missing competing phase is likelier than usual.", "A partly filled 5f shell has several states in r²SCAN, and a calculation can end in one that is up to 0.1 eV per atom above the lowest, with another gap and another ranking of the magnetic orders.", "With moments on an open 5f shell, the gap in r²SCAN+rVV10 was typically one to two thirds of HSE06's in our tests, both without spin–orbit coupling, which may narrow them.", "With spin–orbit coupling a gap in r²SCAN+rVV10 is usually too narrow, so it needn't be nearer the real one than the gap without.", "r²SCAN+rVV10 can choose the wrong magnetic order, or give one to a crystal that really has none."], "caution": "Some of these results are doubtful; see the notes after them.", "structure": {"cell": {"a": 16.82, "b": 4.624, "c": 8.732, "beta": 108.94}, "sites": [["Cs", "4i", 0.138, 0, 0.5644], ["Li", "4i", 0.3194, 0, 0.0144], ["Pa", "2a", 0, 0, 0], ["Te", "4i", 0.1924, 0, 0.1636], ["Te", "4i", 0.4841, 0, 0.2296]], "relaxed_in": "r²SCAN+rVV10", "starting_structure": "a calculated one from the Alexandria database"}, "values": {"refractive_index_at_long_wavelengths": 2.24, "electronic_permittivity": 5.0, "refractive_index_at_589_nm": 2.37, "refractive_index_at_589_nm_by_polarisation": {"along c": 2.29, "nearly perpendicular to the bc plane": 2.4, "along b": 2.41}, "birefringence_at_long_wavelengths": 0.094, "birefringence_at_589_nm": 0.126, "abbe_number": null, "onset_of_direct_absorption_at_1_per_μm_eV": 3.27, "onset_above_band_gap_eV": 1.14, "onset_of_direct_absorption_at_10_per_μm_eV": 3.62, "direct_absorption_at_589_nm_per_μm": 0, "efficiency_of_an_ideal_solar_cell_0.5_μm_thick_by_direct_absorption_percent": 5.0}, "ground_state": {"method": "r²SCAN+rVV10", "program": "dft", "energy_above_hull_meV_per_atom": 0, "magnetic_order": "antiferromagnetic"}, "notes_on_the_results": {"notes": ["Every transition is moved up by 1.32 eV, which makes the least direct gap 2.19 eV, as in HSE06. The band gap in HSE06 is 2.13 eV, and without phonons nothing is absorbed between the two.", "The transition across r²SCAN+rVV10's least direct gap is forbidden or nearly so: its Kane energy 2|p|²/m is under 0.01 eV. The first transition at that point whose mean Kane energy is 1 eV or more lies 2.40 eV higher.", "Direct absorption that is under 1 per μm, but can still matter in a thick piece, begins at the least direct gap of 2.19 eV.", "Some polarisation reaches 1 per μm at 2.60 eV, but from 3.07 to 3.24 eV none does, and only at 3.30 eV do they all. The first polarisation lies nearly perpendicular to the bc plane and the last at 7° from a, 30° apart. In between, the strongest absorption falls back to 0.01 per μm, at 2.77 eV.", "Up to 9 eV, the mean ε₂, smoothed by 0.1 eV, has peaks of 5.9 at 4.6 eV and 7.7 at 7.1 eV.", "The mean index rises by 0.1143 from 656 to 486 nm, for an Abbe number of 12.0, which doesn't count, since the crystal absorbs at or near those wavelengths.", "Sunlight (AM1.5G) offers 11.9 mA/cm² above the band gap of 2.13 eV, of which a film 500 nm thick on a mirror, with no reflection at its front, absorbs 3.0 by direct transitions. With only the radiative loss of a perfect absorber with that gap, a film's efficiency would be 5.0%. That is as uncertain as the absorption near the edge.", "The shift exceeds the gap that it corrects, so the strength of the absorption near the edge is uncertain. Where that absorption is strong, the index is uncertain too, even at long wavelengths. In a magnet one shift for all transitions is crude, and those within an ion's own shell, which colour many such crystals, are missing. With Pa, spin–orbit coupling could lower the edge by anything from almost nothing to about 1.2 eV, and no value from this spectrum is corrected for that. If p, d or f levels of Pa and Te form a band edge, spin–orbit coupling mixes them, which can brighten a weak or forbidden transition, though not one that parity forbids, and can shrink the spread between polarisations. r²SCAN+rVV10 misplaces the f levels of Pa, so the transitions from or to them are unreliable.", "A weaker band lies below the main absorption, and the onset at 1 per μm may be either's.", "The remaining notes are on the crystal's structure and ground state.", "The ground state's moments on protactinium are the spins alone, without the orbital moments that spin–orbit coupling brings. The real moments on protactinium, and their order, may be quite different, or they may vanish."]}, "run_times": {"this_property": ["HSE06 single point with band energies, 2 runs (18 atoms, 18 k-points, bands at 7 k-points, spin-polarised): 11 to 20 min each on 32 vCPUs (Intel Xeon).", "PBEsol+U single point, 2 runs (18 atoms, 8 k-points, spin-polarised): 31 s to 6.5 min each on 4 vCPUs (Intel Xeon).", "PBEsol+U search for the lowest filling of the orbitals (18 atoms, 8 k-points, spin-polarised, light settings): 7.7 min on 4 vCPUs (Intel Xeon).", "r²SCAN+rVV10 single point with independent-particle optics, 2 runs (18 atoms, 64 k-points, spin-polarised): 91 s (1 k-point for the optics, 55 empty bands) and 56 min (133 empty bands, k·p interpolation between the k-points) on 16 vCPUs.", "Together these used 33 vCPU-hours."]}}